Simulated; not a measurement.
{"formula": "MgHfCo2", "space_group": "P4/mmm", "property": "plasma frequency and Fermi velocity", "method": {"name": "r²SCAN", "program": "The DFT code and BoltzTraP2 26.3.1", "known_error": "In our tests on 28 metals, its plasma frequencies missed the measured ones by 13% in the median and were mostly too high, most of all in the magnets Fe and FeSn, at 1.7 and 2.6 times the measured."}, "notes": ["BoltzTraP2 interpolated the bands from 312 irreducible k-points. The sums over the Fermi surface are at 300 K, without spin–orbit coupling. The plasma frequency is Drude's, unscreened. All electrons are taken to have one mean free path λ, which isn't calculated. Correlations that make electrons heavier are left out.", "These are the figures of the magnetic order that is given, and can change much with that order.", "The remaining notes are on the crystal's structure and ground state.", "r²SCAN puts the magnetic metals Cr, Fe and Co too low in energy beside many of their compounds, so one that has been made can seem unstable, most of all where that element is among its competing phases.", "r²SCAN can give a metal moments that are too large, or that the real one lacks, and can choose the wrong order."], "values": {"plasma_frequency_eV": 3.68, "rms_fermi_velocity_1e5_m_per_s": 5.19, "resistivity_times_mean_free_path_1e-16_ohm_m2": 19.3, "lowest_plasma_frequency_eV": 2.48, "highest_plasma_frequency_eV": 4.15, "resistivity_times_mean_free_path_along_best_axis_1e-16_ohm_m2": 15.3, "resistivity_times_mean_free_path_along_worst_axis_1e-16_ohm_m2": 40.6}, "structure": {"cell": {"a": 3.142, "c": 6.104}, "sites": [["Mg", "1a", 0, 0, 0], ["Hf", "1b", 0, 0, 0.5], ["Co", "2h", 0.5, 0.5, 0.2603]], "relaxed_in": "r²SCAN", "starting_structure": "a calculated one from the Alexandria database"}, "ground_state": {"method": "r²SCAN", "program": "dft", "energy_above_hull_meV_per_atom": 66, "magnetic_order": "antiferromagnetic"}, "notes_on_the_results": {"notes": ["The plasma frequency is 4.15 eV in the ab plane and 2.48 along c, with a root mean square of 3.68. On their own k-mesh, these sums have 0.29 states per eV and atom at the Fermi level.", "The resistivity times λ is 15.3 × 10⁻¹⁶ Ω m² in the ab plane and 40.6 along c, with a harmonic mean of 19.3."]}, "run_times": {"this_property": ["r²SCAN single point with band energies, 3 runs (4 atoms, 3,388 k-points, spin-polarised): from 23 s (bands at 312 k-points) to 30 s (bands at 320 k-points) on 16 vCPUs (Intel Xeon), summing to 77 s.", "BoltzTraP2, band interpolation and Boltzmann transport, 2 runs (4 atoms, 8 bands): 8 s (312 irreducible k-points) and 9 s (126 irreducible k-points) on 4 vCPUs (AMD EPYC).", "Together these used 22 vCPU-minutes."]}}